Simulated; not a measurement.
{"formula": "La3Pd3Zn", "space_group": "Cmcm", "property": "orbital make-up of the electronic states", "method": {"name": "r²SCAN, with Löwdin's projections of the states", "program": "our DFT code", "known_error": "In our tests on 61 crystals, our DFT code and VASP agreed within 0.05 eV on a centre and 1 point on a share nine times in ten, but another choice of orbitals often changes a share by 10 to 60% of itself, and typically moves a centre by 0.1 eV, or by 0.3 for an early metal's d and 0.7 for a metal's p."}, "notes": ["Our DFT code projects the states on free atoms' orbitals, made orthogonal by Löwdin's method, and our own script averages over energy, so counts and shares are approximate.", "A shell's centre is the mean energy of the middle 80% of its filled states, over all its element's atoms, and its marks are the means around their 10% and 90% points. Its count includes its share of the bonds, so a formally empty shell has one too.", "In our tests against measurement (in arXiv:1505.05245 and arXiv:2007.11150), r²SCAN put the d states of Zn and Cd 1.6 to 3.2 eV too high.", "Energies are from the Fermi level, and states are counted down to −12 eV, or −17 for La 5d and Zn 3d. A shell may have gaps between its marks, so its centre is a mean and needn't be a level. Weight in a distant band can pull a mark far out, and the centre too.", "Densities of states are of both spins, and are converged to about 5%, except beside narrow peaks and in dips. Those at the Fermi level are averaged over about 0.1 eV, so beside a steep edge they take in its tail.", "The rest of the states lies in shells that aren't named, such as most elements' outer s, or in no orbital, as between the atoms. Most metals' empty p shells aren't projected on, so their neighbours' counts and shares take in part of that weight.", "The d shell of La is wide enough to take in part of the neighbours' states, so its weight in the filled states and at the Fermi level can be too high.", "The f shell of La is empty in the free atom, so its count is mixed in from other states, and its weight in the filled states and at the Fermi level depends much on the projection."], "structure": {"cell": {"a": 4.383, "b": 10.7, "c": 14.214}, "sites": [["La", "4c", 0, 0.0219, 0.25], ["La", "8f", 0, 0.2951, 0.1027], ["Pd", "4c", 0, 0.741, 0.25], ["Pd", "8f", 0, 0.4222, 0.5883], ["Zn", "4a", 0, 0, 0]], "relaxed_in": "r²SCAN", "starting_structure": "a calculated one from the Alexandria database"}, "values": {"filled_shells": {"La 5d": {"electrons_per_atom": 2.2, "centre_eV": -2.06, "lower_mark_eV": -4.3, "upper_mark_eV": -0.2}, "La 4f": {"electrons_per_atom": 0.2, "centre_eV": -2.16, "lower_mark_eV": -4.0, "upper_mark_eV": -0.2}, "Pd 4d": {"electrons_per_atom": 9.3, "centre_eV": -3.42, "lower_mark_eV": -4.2, "upper_mark_eV": -2.5}, "Zn 3d": {"electrons_per_atom": 10.0, "centre_eV": -7.31, "lower_mark_eV": -7.4, "upper_mark_eV": -7.2}}, "states_at_the_fermi_level_per_eV_per_atom": 0.73, "mean_states_per_eV_per_atom_in_ranges_from_the_fermi_level": {"−1.5 to 0 eV": 0.55, "−0.3 to 0 eV": 0.73, "0 to 0.3 eV": 0.92, "0 to 1.5 eV": 1.09}, "shares_at_the_fermi_level_percent": {"La 5d": 61, "Pd 4d": 10, "La 4f": 6, "the rest": 23}, "states_at_the_fermi_level_per_eV_per_atom_of_its_element": {"La 5d": 1.04, "La 4f": 0.11, "Pd 4d": 0.17, "Zn 3d": 0.008}}, "ground_state": {"method": "r²SCAN", "program": "our DFT code", "energy_above_hull_meV_per_atom": 43, "magnetic_order": "none"}, "notes_on_the_results": {"notes": ["Within 1.5 eV of the Fermi level the density of states, per eV and atom and averaged over about 0.1 eV, is highest (1.40) at +1.40 eV. Within 1.5 eV of the Fermi level it is lowest (0.38) at the lower end of that range."]}, "run_times": {"this_property": ["Our DFT code, r²SCAN single point with density of states (14 atoms, 243 k-points, 1,280-point k-mesh for the density of states): 82 s on 16 vCPUs (Intel Xeon)."]}}